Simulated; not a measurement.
{"formula": "BaCaTi2N4", "space_group": "P4mm", "property": "electric field gradients and quadrupole couplings", "method": {"name": "r²SCAN", "program": "dft", "known_error": "In our tests on 74 crystals, 83 quadrupole couplings of various elements lay typically 10% from the measured ones, and within 25% four times in five, though small ones can be far off."}, "notes": ["The gradients are for atoms at rest. Vzz is the tensor's principal value of largest size. A coupling is the size of eQVzz/h, for the isotope's tabulated quadrupole moment Q (Stone, IAEA, INDC(NDS)-0833, 2021). A site's number counts its element's sites in the structure's order."], "structure": {"cell": {"a": 3.898, "c": 7.773}, "sites": [["Ba", "1a", 0, 0, 0], ["Ca", "1b", 0.5, 0.5, 0.3236], ["Ti", "1a", 0, 0, 0.5742], ["Ti", "1b", 0.5, 0.5, 0.744], ["N", "1a", 0, 0, 0.3398], ["N", "1b", 0.5, 0.5, 0.979], ["N", "2c", 0.5, 0, 0.6577]], "relaxed_in": "r²SCAN", "starting_structure": "a calculated one from the Open Quantum Materials Database"}, "values": {"sites": {"Ba": {"Vzz_1e21_V_per_m2": 11.1, "asymmetry": 0.0, "isotope": "137Ba", "quadrupole_coupling_size_MHz": 63.5, "highest_NQR_line_MHz": 31.7}, "Ca": {"Vzz_1e21_V_per_m2": 1.66, "asymmetry": 0.0, "isotope": "43Ca", "quadrupole_coupling_size_MHz": 1.64, "highest_NQR_line_MHz": 0.352}, "Ti1": {"Vzz_1e21_V_per_m2": 1.12, "asymmetry": 0.0, "isotope": "49Ti", "quadrupole_coupling_size_MHz": 6.71, "highest_NQR_line_MHz": 1.44}, "Ti2": {"Vzz_1e21_V_per_m2": 0.24, "asymmetry": 0.0, "isotope": "49Ti", "quadrupole_coupling_size_MHz": 1.42, "highest_NQR_line_MHz": 0.305}, "N1": {"Vzz_1e21_V_per_m2": -3.24, "asymmetry": 0.0, "Vzz_axis": "along c (towards a neighbouring Ti)", "isotope": "14N", "quadrupole_coupling_size_MHz": 1.6, "highest_NQR_line_MHz": 1.2}, "N2": {"Vzz_1e21_V_per_m2": -0.26, "asymmetry": 0.0, "Vzz_axis": "along c (towards a neighbouring Ti)", "isotope": "14N", "quadrupole_coupling_size_MHz": 0.128, "highest_NQR_line_MHz": 0.096}, "N3": {"Vzz_1e21_V_per_m2": 0.76, "asymmetry": 0.4, "Vzz_axis": "along c", "isotope": "14N", "quadrupole_coupling_size_MHz": 0.374, "highest_NQR_line_MHz": 0.318}}}, "ground_state": {"method": "r²SCAN", "program": "dft", "energy_above_hull_meV_per_atom": 49, "magnetic_order": "none"}, "notes_on_the_results": {"notes": ["By Löwdin's projections, N1's p orbital along the axis of Vzz holds 1.39 electrons, and the two across it 1.41 each on average; N2's p orbital along the axis of Vzz holds 1.37 electrons, and the two across it 1.39 each on average; N3's p orbital along the axis of Vzz holds 1.46 electrons, and the two across it 1.42 each on average. These counts move charge from anions to cations, so they compare only between sites with like neighbours, and to about 0.03 electron. In our tests an imbalance of under 0.2 electron followed the gradient poorly.", "The remaining notes are on the crystal's structure and ground state.", "At its size, the gap in r²SCAN is typically 20 to 40% too narrow, by our tests, and can be under half the real one."]}, "run_times": {"this_property": ["r²SCAN single point with electric field gradients (8 atoms, 300 k-points): 12 s on 4 vCPUs (AMD EPYC).", "r²SCAN single point (8 atoms, 300 k-points): 11 s on 4 vCPUs (AMD EPYC).", "Together these used 92 vCPU-seconds."]}}